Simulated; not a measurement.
{"material": "amorphous As₁₅Ge₁₂Se₆₃Te₁₀", "family": "selector and phase-change alloys", "design": {"base": "Se", "second": "As", "second_percent": 15, "third": "Ge", "third_percent": 12, "fourth": "Te", "fourth_percent": 10}, "nominal_atomic_percent": {"As": 15.0, "Ge": 12.0, "Se": 63.0, "Te": 10.0}, "method": "One cell of this glass, which learned potentials quenched from the melt and DFT then relaxed. One cell's values scatter about the glass's. The melts were cooled under a load, which was chosen to bring six trial glasses near their measured densities. So fast a quench leaves more disorder than a real glass has, and the composition may really crystallise or unmix. VASP then calculated the cells in r²SCAN+rVV10 at one k-point, without spin. A cell counts as relaxed if no force is over 0.15 eV/Å. A learned potential proposes how the ions follow a strain or a field, and directions in which it slides are pinned. That can leave one cell's modulus a fifth too high. The moduli are Voigt's averages, an upper bound. Neighbours are counted within 0.4 Å of the sum of their covalent radii but not across four-membered rings, and their means are over the atoms. The mean bond length averages each kind of bond's median. The formation energy is from the elements' crystals and molecules, whose runs had their own cutoff and k-meshes, with no correction. The electrons' responses are plain r²SCAN's. The spectrum is of independent electrons on a finer mesh, with the empty bands raised by HSE06's shift. Tauc's line is fitted where α is 100,000 to 400,000 per cm. The index is at 1550 nm, from that spectrum alone. The index leaves out the defects' absorption, below the Tauc gap or under 0.25 eV in r²SCAN. A nearly gapless cell's index can be a fifth from the others'.", "check_against_measurements": {"summary": "Against measurements on chalcogenide films and glasses, this method's mean error, and its root-mean-square error in a change, were: density 3% low and 4% (32 cases, and 1 with no value); Young's modulus 14% low and 20% (32 cases); index 7% high and 11% (18 cases); dielectric constant κ 4% high and 24% (8 cases, and 2 with no value); Tauc gap 22% low and 29% (27 cases). Over amorphous materials of all sorts, they were 1% high and 2% for 50 bond lengths, and 1% high and 13% for 53 coordination numbers. Between like materials the Tauc gap did no better than predicting no change. There were too few cases to judge dielectric constant κ. No formation energy or thermal conductivity was compared.", "properties": {"density": {"bar": "met", "least_change_taken_as_resolved": "10%"}, "Young's modulus": {"bar": "missed, with an error in a change of 20%, against a bar of 13% and 44% for predicting no change", "least_change_taken_as_resolved": "22%"}, "refractive index": {"bar": "missed, with an error in a change of 11%, against a bar of 3.5% and 22% for predicting no change", "least_change_taken_as_resolved": "13%"}, "mean bond length": {"bar": "missed, with an error in a change of 2.7% among films, against a bar of 2% and 22% for predicting no change", "least_change_taken_as_resolved": "4%"}, "mean coordination number": {"bar": "missed, with an error in a change of 13% (15% among films), against a bar of 10% and 69% for predicting no change", "least_change_taken_as_resolved": "17%"}}, "failed": {"Tauc gap, between like materials": "an error in a change of 29%, against a bar of 9% and 24% for predicting no change"}}, "atoms_in_the_cell": {"As": 16, "Ge": 12, "Se": 64, "Te": 10}, "density_g_per_cm3": 4.323, "mean_coordination": 2.392, "mean_bond_length_angstrom": 2.435, "formation_energy_ev_per_atom": -0.075, "static_dielectric_constant": 10.017, "refractive_index": 2.694, "tauc_gap_ev": 1.49, "electronic_dielectric_constant": 6.953, "hse06_gap_between_levels_at_gamma_ev": 1.818, "failures": ["It gave no elastic constants. They came out unstable, which this method's noise can cause."], "structure_from_the_learned_potential": {"cubic_cell_side_angstrom": 14.693, "positions_angstrom": {"As": [[13.723, 1.708, 14.082], [4.117, 6.381, 11.414], [12.942, 2.587, 9.263], [11.969, 10.054, 4.485], [3.639, 9.318, 13.039], [8.588, 2.413, 9.135], [13.606, 7.777, 6.498], [3.384, 11.757, 10.663], [5.288, 9.455, 4.815], [0.43, 9.365, 1.246], [8.086, 10.265, 6.864], [6.287, 5.534, 1.978], [12.298, 5.528, 1.75], [3.506, 3.521, 1.616], [10.838, 0.229, 0.602], [9.605, 6.515, 12.276]], "Ge": [[13.879, 2.42, 2.966], [6.364, 3.853, 6.879], [2.021, 12.601, 7.917], [11.984, 8.15, 14.131], [1.434, 4.229, 11.285], [3.907, 5.079, 4.543], [13.55, 14.021, 8.521], [9.192, 12.807, 2.288], [9.614, 12.494, 5.271], [2.453, 1.849, 13.526], [3.475, 12.01, 4.591], [2.488, 11.754, 1.093]], "Se": [[8.973, 10.862, 3.607], [13.093, 4.155, 7.399], [12.417, 9.06, 1.501], [2.897, 9.763, 5.135], [2.371, 13.853, 9.908], [1.812, 6.463, 10.646], [13.787, 3.832, 11.194], [10.544, 4.237, 10.376], [14.314, 9.542, 5.027], [11.73, 11.643, 10.31], [3.694, 13.433, 6.469], [5.446, 4.039, 0.284], [7.224, 4.397, 9.003], [6.691, 0.795, 8.597], [3.279, 1.214, 0.942], [4.009, 7.049, 13.762], [3.07, 2.853, 10.172], [5.755, 9.779, 7.157], [2.086, 13.086, 3.042], [5.069, 5.781, 6.49], [8.808, 9.988, 9.139], [9.832, 14.42, 3.932], [0.215, 1.29, 8.688], [11.378, 14.609, 8.022], [0.255, 11.56, 0.283], [4.083, 12.712, 14.237], [4.234, 1.853, 11.957], [1.755, 4.113, 13.638], [0.675, 0.437, 12.855], [11.574, 11.612, 6.271], [8.477, 4.977, 13.784], [8.072, 1.762, 11.404], [8.011, 7.381, 4.149], [6.586, 13.398, 11.356], [4.494, 2.917, 3.757], [6.829, 7.42, 0.563], [5.113, 1.872, 7.174], [9.739, 8.63, 13.551], [13.735, 12.84, 10.619], [10.886, 3.528, 1.821], [7.256, 13.483, 1.153], [2.543, 10.472, 8.819], [0.705, 8.029, 13.9], [14.605, 12.7, 6.852], [12.317, 5.765, 14.054], [8.426, 12.291, 12.224], [10.914, 12.544, 0.703], [1.6, 5.357, 4.982], [11.932, 0.329, 13.13], [11.73, 2.863, 3.906], [0.852, 1.525, 4.408], [14.473, 4.428, 1.864], [11.364, 7.929, 5.554], [8.4, 0.654, 0.14], [7.876, 3.381, 5.109], [4.241, 6.589, 2.756], [13.296, 9.16, 8.452], [7.497, 7.198, 11.329], [7.925, 12.66, 6.89], [3.092, 9.529, 1.389], [13.933, 0.53, 1.516], [5.621, 11.95, 9.756], [5.639, 11.63, 3.775], [4.567, 8.653, 10.81]], "Te": [[12.662, 7.278, 10.071], [8.294, 7.476, 8.956], [9.767, 2.9, 13.001], [1.306, 3.182, 6.279], [9.924, 13.425, 10.314], [5.649, 10.726, 14.056], [9.355, 5.459, 5.135], [13.693, 9.196, 12.44], [9.079, 7.817, 1.781], [11.118, 5.624, 8.283]]}}, "structure_relaxed_by_dft": {"cubic_cell_side_angstrom": 14.777, "positions_angstrom": {"As": [[14.089, 1.901, 14.241], [4.318, 6.429, 11.699], [12.919, 2.181, 9.962], [11.899, 11.11, 3.885], [3.732, 9.286, 13.487], [8.515, 2.149, 9.437], [13.45, 8.242, 5.054], [3.345, 11.532, 10.825], [4.822, 9.173, 5.321], [0.365, 9.332, 0.897], [7.696, 10.356, 6.828], [6.661, 5.589, 1.96], [12.436, 5.821, 1.664], [3.803, 3.428, 1.616], [11.216, 0.55, 0.873], [9.68, 6.57, 12.116]], "Ge": [[13.992, 2.729, 3.058], [6.786, 3.848, 6.864], [1.732, 12.392, 8.212], [12.227, 8.172, 13.749], [1.623, 4.141, 11.244], [4.051, 4.974, 4.624], [13.503, 13.736, 9.08], [8.964, 13.37, 2.316], [9.274, 12.805, 5.33], [2.701, 1.767, 13.506], [3.228, 11.895, 4.916], [2.669, 11.671, 1.318]], "Se": [[8.683, 11.327, 3.493], [12.675, 2.887, 7.613], [12.709, 9.394, 0.909], [2.422, 9.723, 5.445], [2.13, 13.586, 10.233], [2.093, 6.397, 10.704], [14.017, 4.146, 10.919], [10.669, 4.013, 10.573], [14.225, 10.388, 4.289], [11.743, 11.322, 10.866], [3.347, 13.37, 6.767], [5.835, 3.897, 0.425], [7.423, 4.325, 9.088], [6.422, 0.92, 8.953], [3.741, 1.137, 0.754], [3.999, 6.978, 14.082], [2.974, 2.541, 10.075], [5.486, 9.764, 7.586], [2.07, 13.024, 3.205], [5.008, 5.408, 6.733], [9.002, 9.877, 8.759], [9.452, 0.07, 4.118], [0.037, 0.925, 9.024], [11.155, 14.285, 8.77], [0.637, 11.576, 0.065], [4.464, 12.7, 0.114], [4.358, 1.75, 11.805], [2.005, 4.038, 13.604], [0.789, 0.447, 13.007], [11.361, 11.971, 6.081], [8.667, 5.048, 13.712], [8.077, 1.641, 11.758], [7.807, 7.896, 3.888], [6.251, 13.084, 11.801], [4.503, 2.772, 3.865], [6.966, 7.446, 0.37], [6.495, 1.464, 6.676], [9.927, 8.645, 13.425], [13.796, 12.476, 11.086], [10.915, 3.92, 1.831], [7.357, 14.451, 0.918], [2.29, 10.253, 9.094], [0.848, 7.991, 13.647], [14.345, 12.492, 7.234], [12.509, 5.811, 14.037], [7.474, 11.441, 12.925], [10.775, 13.01, 0.832], [1.869, 5.87, 4.788], [12.213, 0.525, 13.426], [11.757, 3.063, 3.844], [0.631, 2.162, 4.856], [14.587, 4.723, 1.929], [11.207, 8.803, 4.24], [8.849, 1.483, 0.868], [8.426, 4.061, 5.132], [4.531, 6.393, 2.757], [12.96, 8.791, 7.36], [7.618, 7.329, 11.191], [7.752, 12.783, 7.132], [3.417, 9.461, 1.596], [14.413, 0.862, 1.627], [5.509, 12.067, 9.831], [5.388, 11.263, 4.198], [4.654, 8.747, 11.206]], "Te": [[13.506, 6.667, 8.62], [8.534, 7.352, 8.809], [10.004, 2.987, 12.843], [0.454, 4.29, 6.265], [10.166, 13.298, 10.927], [5.83, 10.476, 0.066], [9.341, 6.438, 5.313], [13.952, 8.856, 11.962], [9.145, 8.181, 1.622], [11.349, 5.055, 7.851]]}}, "run_times": ["melt and quench on a learned NEP in LAMMPS, and an anneal on PET-MAD-S 1.6, 6 runs (98 to 102 atoms): 1,220 to 1,676 s each on 4 vCPUs (AMD EPYC).", "r²SCAN+rVV10 relaxation in VASP, 6 runs (98 to 102 atoms): 552 to 2,520 s each on 16 vCPUs (AMD EPYC, Intel Xeon).", "r²SCAN response to a field in VASP, 4 runs (98 to 102 atoms): 1,266 to 3,234 s each on 16 vCPUs (AMD EPYC, Intel Xeon).", "r²SCAN+rVV10 force constants in VASP, 4 runs (98 to 102 atoms): 835 to 1,056 s each on 16 vCPUs (AMD EPYC, Intel Xeon).", "r²SCAN+rVV10 elastic constants in VASP, 5 runs (98 to 102 atoms): 863 to 1,259 s each on 16 vCPUs (AMD EPYC).", "HSE06 levels in VASP, 4 runs (98 to 102 atoms): 194 to 260 s each on 16 vCPUs (AMD EPYC, Intel Xeon).", "r²SCAN optical spectrum in VASP, 4 runs (98 to 102 atoms): 419 to 926 s each on 16 vCPUs (AMD EPYC, Intel Xeon).", "r²SCAN+rVV10 elastic constants in VASP, with no result: 1,265 s on 16 vCPUs (AMD EPYC)."]}